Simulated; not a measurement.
{"formula": "Y2Ga", "space_group": "I4/mcm", "property": "optical response and colour of a metal", "method": {"name": "r²SCAN", "program": "dft", "known_error": "In our tests on 21 metals, its reflectance near 633 nm missed the measured one by 4 percentage points in the median, but by 19 to 28 in copper, TiN and AuAl₂, and in an earlier test by 38 in VN."}, "notes": ["The spectrum is that of independent particles, without local fields or spin–orbit coupling. The free electrons' damping isn't calculated, but taken as 0.1 eV. The transitions between bands are smeared by 0.1 eV, and their lifetimes, which would smooth peaks and dips, are left out.", "A reflectance is a flat surface's at normal incidence, and the colour is that of its mirror reflection in daylight. They and ε are means over polarisations. The film is free-standing and has that mean ε, and the sunlight is AM1.5G. The sphere is far smaller than the wavelength, and a value for a range is a mean over photon energy. The dip is the lowest clear local minimum from 390 to 750 nm, and its place is only rough.", "These are the figures of the magnetic order that is given, and can change much with that order. The plasma energy and colour can be far off if the moments are false.", "The lowest plasmon is taken as the first energy at which ε₁ rises through zero with an ε₂ under 2, or under 5 if that zero is sharp. The strongest peak of energy loss can lie far higher. Over 8 eV ε₁ often grazes zero, so the plasmon can be many eV wide, and another zero could have counted. Its energy hasn't been tested against measurement.", "The remaining notes are on the crystal's structure and ground state.", "r²SCAN can give a metal moments that are too large, or that the real one lacks, and can choose the wrong order."], "caution": "The crystal's structure or ground state is in some doubt; see the notes after the results.", "structure": {"cell": {"a": 7.147, "c": 6.435}, "sites": [["Y", "8h", 0.1765, 0.6765, 0], ["Ga", "4a", 0, 0, 0.25]], "relaxed_in": "r²SCAN", "starting_structure": "a calculated one from the Alexandria database"}, "values": {"unscreened_plasma_energy_of_free_electrons_eV": 3.3, "least_unscreened_plasma_energy_over_polarisations_eV": 2.67, "polarisation_of_plasmon_and_onset": "along c", "lowest_plasmon_eV": 13.01, "interband_onset_eV": null, "reflectance_percent": {"450 nm": 38, "550 nm": 38, "633 nm": 43, "650 nm": 45}, "permittivity_at_633_nm": {"ε1": -0.76, "ε2": 9.7}, "dip_in_reflectance": {"wavelength_nm": 410, "reflectance_percent": 32}, "interband_ε2": {"0.5 eV": 39, "0.75 eV": 30, "1 eV": 24, "1.25 eV": 18, "1.5 eV": 15, "2 eV": 9.4, "3 eV": 7.2, "5 eV": 8.3}, "plasmonic_quality_−ε1/ε2_at_633_nm": 0.08, "colour_CIELAB": {"L*": 68, "a*": 3, "b*": 2, "C*": 3}, "sunlight_absorbed_by_an_opaque_piece_percent": 50, "daylight_through_a_10_nm_film_percent": 43, "width_of_hyperbolic_range_eV": 0.0, "absorption_of_a_small_sphere_in_water_um2_per_um3": {"400 to 700 nm": 23, "700 to 1350 nm": 8.9}, "mean_interband_ε2_from_800_to_2500_nm": 25}, "ground_state": {"method": "r²SCAN", "program": "dft", "energy_above_hull_meV_per_atom": 60, "magnetic_order": "antiferromagnetic"}, "notes_on_the_results": {"notes": ["The free electrons' plasma energy is 3.30 eV (2.7 across c and 4.3 along c). The plasmon is given for light polarised along c, where the crystal conducts best. That polarisation's ε₁ first rises through zero at 2.02 eV, but with an ε₂ of 5.3 that is too damped to count as a plasmon. The lowest zero that is sharp, or has little loss, is the plasmon at 13.01 eV.", "Up to 8 eV, the mean ε₂ of the transitions between bands has a local peak of 9.5 at 5.2 eV. For light polarised along c, the ε₂ of the transitions between bands is already over 1 at 0.3 eV, the lowest energy that is looked at, so no onset is given. A clear window, in which it stays under 1 just above the plasmon, is looked for only where the plasmon lies under 5 eV.", "At 633 nm, depending on the polarisation, it reflects 46% across c and 36% along c, a contrast of 10 points.", "The absorption of a small sphere of it in water has no strong, clear peak between 0.5 and 5 eV, but rises to 49 μm² per μm³ by 5 eV. The sphere's plasmon needs ε₁ near −3.5 and a small ε₂.", "From 0.40 eV to 0.92 eV, ε₁ is negative for one polarisation and positive for another, and that is the widest of several such stretches. But to count as hyperbolic it has to be larger in size than ε₂ in both, and no such range is 0.05 eV wide. Within that stretch it comes nearest at 0.51 eV, where ε is 6.5 + 45i across c and −54 + 51i along c.", "The remaining notes are on the crystal's structure and ground state.", "Another structure of this formula, one built by analogy with a form of Y₂Al, in space group Pnma, lies 23 meV per atom below the crystal."]}, "run_times": {"this_property": ["r²SCAN single point with independent-particle optics (6 atoms, 500 k-points, 102 bands, k·p interpolation between the k-points, spin-polarised): 4.5 min on 4 vCPUs (Intel Xeon)."]}}